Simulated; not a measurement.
{"formula": "ZrFe2", "space_group": "Fd-3m", "property": "relaxed structure and ground state", "method": {"name": "rev-vdW-DF2", "program": "VASP 6.6.1", "in_general": "The crystal is relaxed with density functional theory in VASP, a plane-wave PAW code, using rev-vdW-DF2, a nonlocal van der Waals functional, with spin. DFT starts from a learned potential's guess (PET-MAD or PET-OMat) where that lies near the starting structure, and from the starting structure too where the guess goes far. A few collinear magnetic orders are tried wherever a moment survives, and the relaxation keeps the starting symmetry unless such an order lowers it. All this is at 0 K, for perfectly ordered crystals, without zero-point energy, spin–orbit coupling or a Hubbard U. VASP gives the energies, forces and stresses, and our own optimiser moves the atoms and the cell, with the stress corrected for the finite cutoff.", "caveats": ["This functional's exchange is a GGA's, which makes a magnetic insulator's gap far too narrow, or closes it. In our test rev-vdW-DF2 gave NiCl₂ 1.0 eV, where HSE06 gave 4.2."]}, "notes": ["This functional's exchange is a GGA's, which makes a magnetic insulator's gap far too narrow, or closes it. In our test rev-vdW-DF2 gave NiCl₂ 1.0 eV, where HSE06 gave 4.2."], "values": {"volume_Å3_per_atom": 14.14, "density_g_per_cm3": 7.94, "formation_energy_eV_per_atom": -0.31, "band_gap_eV": 0.0, "magnetic_order": "ferromagnetic", "net_spin_moment_μB_per_formula_unit": 3.0, "largest_atomic_spin_moment_μB": 1.81}, "structure": {"origin_choice": 2, "cell": {"a": 6.976}, "sites": [["Zr", "8a", 0.125, 0.125, 0.125], ["Fe", "16d", 0.5, 0.5, 0.5]], "relaxed_in": "rev-vdW-DF2", "starting_structure": "a measured one from the Crystallography Open Database", "before_relaxation": {"space_group": "Fd-3m", "origin_choice": 2, "cell": {"a": 7.087}, "sites": [["Zr", "8a", 0.125, 0.125, 0.125], ["Fe", "16d", 0.5, 0.5, 0.5]]}}, "measured": ["Measured at an unlisted temperature: a = 7.087 Å (Brückner et al., Physica Status Solidi 23, 475, 1967; COD 1523305). The relaxed volume is 4.6% smaller."], "notes_on_the_results": {"notes": ["Relaxed ZrFe₂: space group Fd-3m, 6 atoms in the primitive cell, 14.14 Å³ per atom, 7.94 g/cm³", "Neighbours: Zr has 12 Fe at 2.89 Å and 4 Zr at 3.02 Å. Fe has 6 Fe at 2.47 Å and 6 Zr at 2.89 Å [icosahedron].", "Formation energy: −0.310 eV per atom, from hcp Zr (space group P6_3/mmc) and ferromagnetic bcc Fe (space group Im-3m).", "Magnetism: ferromagnetic, with a net moment of 3.00 μB per formula unit (μ₀M = 0.825 T). The moments within atomic spheres, whose radii are about 0.4 of each atom's shortest bond and so grow with it, are Zr −0.36, Fe 1.81 μB. The opposed moments on Zr are too small to count in the order's name, and over 0.5 μB they would make it ferrimagnetic.", "This is the lowest state found from 12 collinear starts. On the structure relaxed from parallel spins, rougher runs with fewer k-points give the states these energies in meV per Fe, by the share of Fe–Fe pairs that are opposed: parallel, 0; 1/4 at 2.47 Å and half at 4.27 Å (1.0 to 1.6 μB on Fe), +61; 1/3 at 2.47 Å and 2/3 at 4.27 Å (1.3 μB on Fe), +104; 2/3 at 2.47 Å and 2/3 at 4.27 Å (0.9 μB on Fe), +125. With each relaxed and with the full k-points, the best other state lies 51 meV per Fe higher. The list leaves out further states, from +151 up.", "Band gap (rev-vdW-DF2): none, so it is a metal. The density of states at the Fermi level, averaged over about 0.1 eV, is 0.75 per eV per atom. Its spin polarisation is 15%, in favour of the minority spin."]}, "run_times": {"this_calculation": ["VASP, rev-vdW-DF2 single point, 17 runs: from 35 s (6 atoms, 4×4×4 k-mesh, spin-polarised, light settings) to 12 min (12 atoms, 256 k-points, spin-polarised) on 16 vCPUs, summing to 45 min.", "The learned potential PET-OMat, finite-difference Hessian to precondition DFT's relaxation, 3 runs: from 7 s (6 atoms) to 11 s (12 atoms) on 4 vCPUs (Intel Xeon), summing to 26 s.", "VASP, rev-vdW-DF2 relaxation, 3 runs (spin-polarised): from 3.4 min (6 atoms, 6×6×6 k-mesh, 3 steps) to 25 min (12 atoms, 256 k-points, 3 steps) on 16 vCPUs (Intel Xeon), summing to 50 min.", "VASP, rev-vdW-DF2 single point with band energies (6 atoms, 8×8×8 k-mesh, bands at 68 k-points, spin-polarised): 2.8 min on 16 vCPUs (AMD EPYC).", "Together these used 26 vCPU-hours."]}}